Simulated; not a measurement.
{"material": "amorphous Sb₃₃Ge₅Te₆₂", "family": "selector and phase-change alloys", "design": {"base": "Te", "second": "Ge", "second_percent": 5, "third": "Sb", "third_percent": 33, "fourth": null, "fourth_percent": 0}, "nominal_atomic_percent": {"Ge": 5.0, "Sb": 33.0, "Te": 62.0}, "method": "One cell of this glass, which learned potentials quenched from the melt and DFT then relaxed. One cell's values scatter about the glass's. The melts were cooled under a load, which was chosen to bring six trial glasses near their measured densities. So fast a quench leaves more disorder than a real glass has, and the composition may really crystallise or unmix. VASP then calculated the cells in r²SCAN+rVV10 at one k-point, without spin. A cell counts as relaxed if no force is over 0.15 eV/Å. A learned potential proposes how the ions follow a strain or a field, and directions in which it slides are pinned. That can leave one cell's modulus a fifth too high. The moduli are Voigt's averages, an upper bound. Neighbours are counted within 0.4 Å of the sum of their covalent radii but not across four-membered rings, and their means are over the atoms. The mean bond length averages each kind of bond's median. The formation energy is from the elements' crystals and molecules, whose runs had their own cutoff and k-meshes, with no correction. The electrons' responses are plain r²SCAN's. The spectrum is of independent electrons on a finer mesh, with the empty bands raised by HSE06's shift. Tauc's line is fitted where α is 100,000 to 400,000 per cm. The index is at 1550 nm, from that spectrum alone. The index leaves out the defects' absorption, below the Tauc gap or under 0.25 eV in r²SCAN. A nearly gapless cell's index can be a fifth from the others'.", "check_against_measurements": {"summary": "Against measurements on chalcogenide films and glasses, this method's mean error, and its root-mean-square error in a change, were: density 3% low and 4% (32 cases, and 1 with no value); Young's modulus 14% low and 20% (32 cases); index 7% high and 11% (18 cases); dielectric constant κ 4% high and 24% (8 cases, and 2 with no value); Tauc gap 22% low and 29% (27 cases). Over amorphous materials of all sorts, they were 1% high and 2% for 50 bond lengths, and 1% high and 13% for 53 coordination numbers. Between like materials the Tauc gap did no better than predicting no change. There were too few cases to judge dielectric constant κ. No formation energy or thermal conductivity was compared.", "properties": {"density": {"bar": "met", "least_change_taken_as_resolved": "10%"}, "Young's modulus": {"bar": "missed, with an error in a change of 20%, against a bar of 13% and 44% for predicting no change", "least_change_taken_as_resolved": "22%"}, "refractive index": {"bar": "missed, with an error in a change of 11%, against a bar of 3.5% and 22% for predicting no change", "least_change_taken_as_resolved": "13%"}, "mean bond length": {"bar": "missed, with an error in a change of 2.7% among films, against a bar of 2% and 22% for predicting no change", "least_change_taken_as_resolved": "4%"}, "mean coordination number": {"bar": "missed, with an error in a change of 13% (15% among films), against a bar of 10% and 69% for predicting no change", "least_change_taken_as_resolved": "17%"}}, "failed": {"Tauc gap, between like materials": "an error in a change of 29%, against a bar of 9% and 24% for predicting no change"}}, "atoms_in_the_cell": {"Ge": 5, "Sb": 34, "Te": 63}, "density_g_per_cm3": 5.812, "youngs_modulus_gpa": 23.48, "mean_coordination": 2.569, "mean_bond_length_angstrom": 2.86, "formation_energy_ev_per_atom": 0.011, "bulk_modulus_gpa": 17.827, "shear_modulus_gpa": 9.168, "failures": [], "structure_from_the_learned_potential": {"cubic_cell_side_angstrom": 15.015, "positions_angstrom": {"Ge": [[3.409, 14.377, 13.274], [10.149, 0.868, 11.122], [1.26, 13.979, 5.027], [9.525, 9.869, 12.872], [6.031, 2.284, 0.106]], "Sb": [[3.345, 3.939, 2.396], [8.717, 13.458, 8.414], [9.391, 1.528, 2.432], [4.571, 10.261, 13.477], [14.975, 9.736, 4.26], [8.621, 9.122, 1.591], [6.245, 1.961, 10.293], [5.373, 7.38, 8.632], [1.102, 10.906, 8.107], [0.122, 6.025, 14.548], [2.717, 4.366, 7.15], [0.679, 11.85, 11.939], [8.943, 10.434, 5.095], [5.019, 14.338, 4.09], [0.403, 1.975, 0.289], [13.756, 0.002, 7.638], [11.308, 4.326, 9.971], [8.501, 14.711, 12.873], [7.487, 14.839, 5.726], [4.331, 4.675, 11.382], [11.758, 13.415, 4.521], [14.104, 0.821, 11.351], [2.297, 1.763, 8.362], [5.565, 4.032, 6.486], [13.916, 7.494, 7.67], [1.921, 11.988, 1.25], [11.863, 6.528, 3.711], [9.446, 4.151, 1.06], [11.036, 12.509, 0.585], [6.222, 10.489, 6.001], [6.124, 6.182, 14.368], [13.459, 9.3, 0.429], [2.654, 7.9, 1.801], [13.095, 8.286, 11.739]], "Te": [[0.882, 13.971, 9.926], [1.436, 8.393, 6.688], [5.32, 1.3, 7.627], [11.622, 4.744, 5.964], [11.347, 9.545, 2.343], [9.093, 7.502, 14.373], [9.063, 6.04, 3.242], [6.396, 4.38, 1.702], [12.315, 8.772, 5.644], [8.417, 11.588, 15.001], [14.392, 4.985, 6.197], [11.247, 0.525, 6.298], [3.414, 1.508, 0.05], [6.896, 5.037, 8.829], [2.105, 14.523, 2.597], [12.38, 6.671, 14.202], [3.208, 6.236, 4.126], [0.407, 1.317, 5.741], [3.396, 13.245, 6.279], [12.005, 14.142, 10.4], [3.408, 5.199, 14.048], [14.321, 2.557, 9.114], [5.986, 6.987, 5.224], [2.938, 9.539, 9.843], [1.668, 9.667, 14.195], [3.174, 2.067, 11.138], [5.95, 11.714, 3.351], [4.748, 12.684, 15.002], [2.897, 10.188, 3.513], [8.933, 13.246, 3.657], [10.484, 8.373, 10.41], [7.087, 10.313, 11.501], [14.829, 7.428, 2.629], [5.534, 8.477, 0.918], [10.408, 11.447, 7.278], [12.399, 11.175, 13.412], [5.497, 7.746, 11.567], [0.169, 3.652, 13.061], [8.682, 7.558, 6.304], [8.178, 2.439, 4.861], [6.187, 14.32, 11.034], [13.621, 10.236, 9.299], [7.705, 9.057, 8.483], [13.802, 5.824, 10.513], [10.963, 0.137, 14.594], [12.192, 2.336, 3.797], [2.527, 5.886, 9.569], [12.32, 4.049, 1.519], [3.514, 11.891, 11.206], [7.661, 2.789, 13.149], [6.122, 12.452, 8.05], [6.984, 0.252, 1.397], [14.37, 12.443, 5.973], [9.041, 2.067, 9.103], [0.765, 13.755, 14.022], [9.47, 5.995, 11.345], [9.328, 12.279, 11.161], [11.588, 2.735, 12.303], [0.506, 3.772, 2.403], [14.182, 11.673, 2.116], [1.047, 7.553, 12.31], [3.688, 2.248, 4.59], [13.161, 14.986, 2.58]]}}, "structure_relaxed_by_dft": {"cubic_cell_side_angstrom": 15.302, "positions_angstrom": {"Ge": [[3.323, 14.643, 13.633], [10.389, 1.121, 11.506], [1.368, 14.044, 5.344], [9.538, 10.648, 13.017], [6.02, 2.54, 0.053]], "Sb": [[3.317, 4.055, 2.528], [9.208, 14.044, 7.996], [9.554, 1.518, 2.377], [4.545, 10.389, 13.775], [0.014, 9.806, 4.516], [8.837, 9.538, 1.459], [6.615, 2.122, 10.206], [5.523, 7.314, 7.862], [1.405, 10.421, 8.486], [15.28, 5.969, 15.083], [2.643, 4.312, 7.339], [0.673, 12.027, 12.194], [8.909, 10.736, 4.938], [5.065, 14.438, 4.159], [0.416, 1.79, 0.405], [14.035, 15.028, 7.967], [11.773, 4.559, 10.045], [8.754, 0.233, 13.505], [7.76, 15.102, 5.611], [4.565, 4.793, 11.422], [12.045, 13.498, 4.803], [14.297, 0.814, 11.776], [2.28, 1.717, 8.701], [5.467, 3.832, 6.42], [13.756, 7.491, 7.796], [1.97, 12.145, 1.377], [12.076, 6.507, 3.831], [9.318, 4.172, 1.099], [11.243, 12.871, 0.654], [6.333, 10.825, 6.199], [6.481, 6.591, 14.546], [13.666, 9.666, 0.557], [2.603, 8.016, 1.926], [13.375, 8.418, 11.942]], "Te": [[0.85, 14.322, 10.454], [1.124, 8.044, 6.923], [5.509, 1.302, 7.715], [11.581, 4.74, 5.986], [11.485, 10.136, 2.408], [9.481, 8.234, 14.354], [9.339, 6.789, 3.155], [6.106, 4.457, 1.924], [12.474, 8.85, 5.554], [8.582, 12.087, 15.218], [14.312, 4.969, 6.416], [11.653, 0.455, 6.46], [3.334, 1.358, 0.277], [7.105, 5.064, 8.473], [2.188, 14.623, 2.831], [12.608, 6.846, 14.614], [3.299, 6.31, 4.26], [0.412, 1.082, 6.081], [3.606, 13.483, 6.525], [12.123, 14.54, 10.824], [3.954, 5.226, 14.126], [14.735, 2.412, 9.426], [6.239, 7.173, 5.026], [3.132, 9.204, 10.384], [1.501, 9.784, 14.644], [3.427, 2.176, 11.373], [6.053, 11.945, 3.377], [4.755, 12.848, 15.194], [2.898, 10.235, 3.644], [9.381, 13.674, 3.658], [10.866, 8.623, 10.421], [6.952, 10.427, 11.942], [15.13, 7.589, 2.724], [5.648, 8.898, 0.754], [10.524, 11.671, 7.122], [12.637, 11.532, 13.846], [6.328, 7.678, 11.866], [0.384, 3.663, 13.542], [8.907, 7.879, 5.99], [8.456, 2.426, 4.908], [6.161, 14.808, 11.399], [14.088, 10.267, 9.548], [7.688, 9.01, 8.425], [14.185, 5.989, 10.743], [11.208, 0.318, 14.944], [12.628, 2.238, 3.328], [2.54, 5.929, 9.748], [12.171, 4.136, 1.13], [3.36, 11.918, 11.186], [8.193, 3.33, 13.851], [6.541, 12.844, 8.147], [7.109, 0.455, 1.334], [14.807, 12.518, 6.382], [9.363, 2.037, 9.257], [0.77, 13.871, 14.39], [9.783, 6.216, 11.167], [8.569, 13.35, 11.404], [11.916, 3.073, 12.446], [0.161, 3.28, 2.721], [14.549, 11.818, 2.381], [1.112, 7.528, 12.961], [3.381, 2.203, 4.63], [13.457, 14.965, 2.612]]}}, "run_times": ["melt and quench on a learned NEP in LAMMPS, and an anneal on PET-MAD-S 1.6, 6 runs (98 to 102 atoms): 920 to 996 s each on 4 vCPUs (Intel Xeon).", "r²SCAN+rVV10 relaxation in VASP, 6 runs (98 to 102 atoms): 583 to 1,821 s each on 16 vCPUs (AMD EPYC, Intel Xeon).", "r²SCAN response to a field in VASP, 3 runs (98 to 102 atoms): 1,963 to 6,406 s each on 16 vCPUs (AMD EPYC, Intel Xeon).", "r²SCAN+rVV10 force constants in VASP, 3 runs (98 to 102 atoms): 505 to 603 s each on 16 vCPUs (AMD EPYC, Intel Xeon).", "r²SCAN+rVV10 elastic constants in VASP, 6 runs (98 to 102 atoms): 1,008 to 2,151 s each on 16 vCPUs (AMD EPYC, Intel Xeon).", "HSE06 levels in VASP, 4 runs (98 to 102 atoms): 163 to 291 s each on 16 vCPUs (AMD EPYC, Intel Xeon).", "r²SCAN optical spectrum in VASP, 4 runs (98 to 102 atoms): 449 to 833 s each on 16 vCPUs (AMD EPYC, Intel Xeon).", "r²SCAN response to a field in VASP, with no result: 172 s on 16 vCPUs (Intel Xeon)."]}